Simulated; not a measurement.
{"material": "amorphous Hf₄₀Zr₄₀Ba₂₀ oxide", "nominal_atomic_percent": {"Ba": 7.14, "Hf": 14.29, "O": 64.29, "Zr": 14.29}, "how_its_cells_were_made": "The learned potential PET-MAD-S 1.6 cooled 6 melts of about 98 atoms (starting temperature 4300 to 4500 K) at 96 to 99 K/ps, with its pressure corrected to DFT's, to 45% of their starting temperature, and then to 300 K in a few ps. VASP, in r²SCAN+rVV10 without spin, then relaxed each glass's atoms and volume at 0 K. Springs kept the hot anions from pairing. So fast a quench leaves more disorder than a real glass has, and the composition may really crystallise or unmix.", "cell": "Number 4 of 6. One cell's values scatter about the glass's.", "atoms_in_the_cell": {"Ba": 7, "Hf": 14, "O": 63, "Zr": 14}, "structure": {"method": "A learned potential's quench, last relaxed in r²SCAN+rVV10 by our DFT code.", "cubic_cell_side_angstrom": 11.155, "positions_angstrom": {"Ba": [[5.85, 9.32, 8.23], [4.78, 8.23, 0.39], [7.16, 5.95, 6.36], [4.25, 10.34, 4.72], [7.41, 3.45, 2.12], [0.72, 5.1, 5.38], [10.42, 5.8, 0.61]], "Hf": [[1.94, 10.47, 1.82], [8.75, 3.34, 9.55], [7.33, 7.32, 2.75], [0.96, 9.6, 6.92], [8.97, 9.59, 5.78], [2.28, 7.18, 2.34], [2.5, 2.34, 3.26], [4.06, 3.08, 6.22], [7.76, 0.33, 10.7], [7.08, 5.85, 10.25], [1.45, 7.38, 9.46], [5.81, 1.67, 8.6], [0.28, 1.99, 0.67], [1.2, 1.48, 6.13]], "O": [[7.04, 2.24, 10.2], [2.0, 9.35, 8.97], [6.21, 5.97, 3.74], [10.33, 1.43, 6.0], [1.29, 0.37, 7.81], [10.69, 3.5, 10.66], [3.18, 6.61, 4.26], [9.02, 8.58, 1.84], [3.22, 10.54, 0.25], [10.74, 8.58, 5.3], [4.72, 3.33, 8.19], [0.17, 7.85, 7.82], [0.94, 0.96, 2.55], [8.48, 2.53, 4.28], [4.22, 0.38, 8.84], [2.73, 4.5, 9.91], [5.92, 10.49, 10.87], [0.46, 5.6, 9.25], [5.19, 4.85, 10.69], [7.97, 0.08, 6.21], [2.65, 8.82, 6.24], [6.51, 0.35, 4.07], [7.25, 0.16, 8.67], [7.64, 2.37, 7.41], [0.62, 11.02, 0.23], [1.15, 10.84, 5.29], [9.44, 10.8, 3.88], [3.49, 0.6, 2.55], [3.12, 8.95, 2.57], [6.83, 6.71, 0.95], [0.71, 2.71, 4.39], [0.48, 9.0, 2.11], [4.34, 2.15, 11.03], [3.05, 1.57, 5.15], [9.02, 11.15, 1.17], [10.93, 8.18, 10.44], [1.79, 3.19, 1.44], [5.64, 3.42, 4.92], [10.28, 3.11, 8.08], [8.86, 9.76, 10.13], [5.37, 8.03, 6.03], [6.28, 9.1, 2.42], [8.6, 7.0, 9.77], [2.12, 7.23, 0.28], [0.58, 6.53, 3.13], [7.59, 4.7, 8.64], [5.66, 6.79, 9.03], [8.23, 8.28, 7.16], [8.31, 4.49, 0.01], [9.07, 6.34, 3.21], [1.53, 1.95, 10.07], [1.98, 3.23, 7.15], [2.94, 3.99, 4.56], [2.98, 6.74, 8.19], [4.43, 5.22, 6.55], [6.77, 0.94, 1.51], [9.4, 1.29, 9.75], [10.07, 10.19, 7.51], [4.32, 3.26, 2.43], [8.13, 8.59, 4.26], [9.99, 2.51, 2.0], [5.26, 1.37, 6.58], [3.65, 5.71, 1.87]], "Zr": [[0.88, 3.65, 9.02], [4.46, 4.98, 3.66], [10.22, 9.62, 0.53], [4.86, 0.63, 0.93], [9.55, 8.38, 8.77], [6.97, 1.77, 5.44], [3.7, 7.16, 6.18], [4.29, 5.24, 8.79], [3.64, 3.97, 0.51], [10.2, 1.57, 3.8], [7.68, 10.53, 2.75], [9.21, 1.01, 7.68], [2.4, 0.12, 9.56], [10.28, 8.0, 3.43]]}}, "density": {"method": "The volume that VASP's r²SCAN+rVV10 gave after the learned potential's quench.", "known_error": "It was 4% from the measured density (root mean square) in 45 oxide glasses and dense films.", "g_per_cm3": 6.87}, "thermal_conductivity": {"method": "Calculated by the harmonic theory of Allen and Feldman, in r²SCAN+rVV10 without spin, by our plane-wave PAW DFT code. That relaxed the cell's atoms again at its volume, to 0.003 eV/Å, and found its force constants by perturbation theory, at 500 eV and Γ. They were interpolated to 4×4×4 wavevectors, with the long-ranged forces of the Born charges. A mode's diffusivity sums its couplings to the others by the heat flux, and we gave that sum's delta function a Gaussian's standard deviation of 1.1 meV, which is four spacings of the lower half of the modes. The modes have Bose–Einstein statistics, and the structure is frozen at every temperature. Anharmonicity, the long free paths of sound waves, any electrons' heat and a film's interfaces are left out.", "known_error": "It usually reads low, and it failed its check on films. For about 55 bulk oxide glasses at room temperature, it gave a median 0.8 of the measured value, and 0.65 to 1.1 for eight in ten. About a quarter of those were measured as diffusivities, which we multiplied by our own heat capacities. For 19 oxide and nitride films the median was 0.8 too, but that range was 0.5 to 1.6, and it predicted the changes between one laboratory's films no better than assuming none. In–Zn and In–Ga–Zn oxides read 0.45 to 0.75, and no oxide of Hf or Zr could be checked. Other temperatures are nearly unchecked, and the cold values can be much lower still, as Si₃N₄'s was at 100 K.", "at_300_k_w_per_m_k": 0.723, "along_x_y_and_z_at_300_k_w_per_m_k": [0.733, 0.68, 0.757], "by_temperature_w_per_m_k": {"100 K": 0.369, "150 K": 0.505, "200 K": 0.605, "250 K": 0.675, "300 K": 0.723, "400 K": 0.783, "500 K": 0.815, "600 K": 0.835}}, "dielectric_response": {"method": "Perturbation theory in r²SCAN+rVV10 by our DFT code, on a shifted 2×2×2 mesh, with the ions' part from the harmonic modes at Γ. One soft mode can dominate that part in a cell.", "known_error": "These weren't themselves checked against measurements. In 356 oxide cells both constants were a median 2% above those of a method in VASP, whose static constant erred by about 25% against measured oxides. That one was 1.6 to 1.8 times too high for five of nine films with much La or Zr, and only 0.4 to 0.6 of the four highest measured constants, those of Nb₂O₅, SrTa₂O₆, LaLuO₃ and a bismuth borate.", "electronic_dielectric_constant": 4.15, "static_dielectric_constant": 19.2, "mean_born_charges_e": {"Ba": 2.83, "Hf": 4.89, "O": -2.5, "Zr": 4.95}}, "run_times": ["r²SCAN+rVV10 relaxation, perturbation theory with a field and Allen–Feldman sums in our DFT code (98 atoms): 902 s on 16 vCPUs (AMD EPYC)."]}